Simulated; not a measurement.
{"formula": "C7H4O6Ru", "space_group": "P2_1/c", "property": "orbital make-up of the electronic states", "method": {"name": "r²SCAN+rVV10, with Löwdin's projections of the states", "program": "our DFT code", "known_error": "In our tests on 61 crystals, our DFT code and VASP agreed within 0.05 eV on a centre and 1 point on a share nine times in ten, but another choice of orbitals often changes a share by 10 to 60% of itself, and typically moves a centre by 0.1 eV, or by 0.3 for an early metal's d and 0.7 for a metal's p."}, "notes": ["Our DFT code projects the states on free atoms' orbitals, made orthogonal by Löwdin's method, and our own script averages over energy, so counts and shares are approximate.", "A shell's centre is the mean energy of the middle 80% of its filled states, over all its element's atoms, and its marks are the means around their 10% and 90% points. Its count includes its share of the bonds, so a formally empty shell has one too.", "Energies are from the valence-band top, and states are counted down to −12 eV. A shell may have gaps between its marks, so its centre is a mean and needn't be a level. Weight in a distant band can pull a mark far out, and the centre too.", "The shares of the highest filled and the lowest empty state are means over any states that are degenerate with them. Those within 0.3 eV can differ, since a flatter band nearby can outweigh that state.", "The rest of the states lies in shells that aren't named, such as most elements' outer s, or in no orbital, as between the atoms. Most metals' empty p shells aren't projected on, so their neighbours' counts and shares take in part of that weight.", "The remaining notes are on the crystal's structure and ground state.", "In a crystal of molecules, the gap in r²SCAN+rVV10 was typically 35 to 45% narrower than by G₀W₀ in our tests."], "caution": "Some of these results are doubtful; see the notes after them.", "values": {"filled_shells": {"Ru 4d": {"electrons_per_atom": 7.0, "centre_eV": -2.74, "lower_mark_eV": -7.5, "upper_mark_eV": -0.4}, "H 1s": {"electrons_per_atom": 0.6, "centre_eV": -6.22, "lower_mark_eV": -10.7, "upper_mark_eV": -2.9}, "C 2p": {"electrons_per_atom": 2.4, "centre_eV": -5.44, "lower_mark_eV": -8.3, "upper_mark_eV": -1.4}, "O 2p": {"electrons_per_atom": 4.5, "centre_eV": -5.66, "lower_mark_eV": -8.9, "upper_mark_eV": -1.7}}, "shares_within_0.3_eV_of_the_valence_band_top_percent": {"C 2p": 40, "Ru 4d": 31, "O 2p": 12, "H 1s": 2, "the rest": 15}, "shares_within_0.3_eV_of_the_conduction_band_bottom_percent": {"C 2p": 61, "O 2p": 26, "Ru 4d": 5, "the rest": 7}, "shares_of_the_highest_filled_state_percent": {"C 2p": 41, "Ru 4d": 32, "O 2p": 11, "H 1s": 1, "the rest": 15}, "shares_of_the_lowest_empty_state_percent": {"C 2p": 62, "O 2p": 25, "Ru 4d": 5, "the rest": 8}}, "structure": {"cell": {"a": 8.119, "b": 10.724, "c": 12.014, "beta": 123.94}, "sites": [["Ru", "4e", 0.1516, 0.1379, 0.2807], ["H", "4e", 0.1397, 0.2489, 0.4858], ["H", "4e", 0.3069, 0.0416, 0.538], ["H", "4e", 0.3662, 0.5269, 0.5028], ["H", "4e", 0.5077, 0.1121, 0.5334], ["C", "4e", 0.0224, 0.7513, 0.3641], ["C", "4e", 0.065, 0.5733, 0.2111], ["C", "4e", 0.1558, 0.516, 0.6996], ["C", "4e", 0.2607, 0.2346, 0.4735], ["C", "4e", 0.3529, 0.1151, 0.4992], ["C", "4e", 0.3718, 0.1515, 0.9903], ["C", "4e", 0.3834, 0.1899, 0.2826], ["O", "4e", 0.1189, 0.6787, 0.9478], ["O", "4e", 0.1611, 0.6084, 0.6545], ["O", "4e", 0.1896, 0.5316, 0.2059], ["O", "4e", 0.2878, 0.0491, 0.9974], ["O", "4e", 0.4685, 0.6506, 0.5004], ["O", "4e", 0.4841, 0.7133, 0.2221]], "relaxed_in": "r²SCAN+rVV10", "starting_structure": "a measured one from the Crystallography Open Database"}, "ground_state": {"method": "r²SCAN+rVV10", "program": "our DFT code", "energy_above_hull_meV_per_atom": 224, "magnetic_order": "none"}, "notes_on_the_results": {"notes": ["What a shell has below the lowest energy that is counted, as in the 2s bands of N, O and F, is left out, so its count can be short. That limit may run through a band here, so the marks and centres of H 1s may depend on it.", "The remaining notes are on the crystal's structure and ground state.", "Its volume ends 8% smaller than in the measured structure from which it began. The calculation leaves out thermal and zero-point expansion."]}, "run_times": {"this_property": ["Our DFT code, r²SCAN+rVV10 single point with density of states (72 atoms, 3×3×3 k-mesh, 252-point k-mesh for the density of states): 4.1 min on 16 vCPUs (Intel Xeon)."]}}